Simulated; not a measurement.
{"formula": "CuGaF6", "space_group": "R-3", "property": "infrared spectrum", "method": {"name": "r²SCAN, from the harmonic vibrations at Γ and the Born charges, with those charges from Berry phases, and with the electronic permittivity in HSE06", "program": "dft", "known_error": "In our tests of r²SCAN on 200 measured infrared and Raman lines of 41 crystals, half of the frequencies were within 1.6% and nine in ten within 7%, soft ones worst, but no intensity was compared with a measurement; none of those tests was on a magnet."}, "notes": ["In our tests HSE06's electronic permittivity was 5% below the measured one in MnO, and 7 to 25% below PBEsol+U's in four oxides.", "By symmetry, the optical modes are 3Ag + 3Eg, seen in Raman spectra alone; and 4Au + 4Eu, seen in infrared spectra alone.", "Only a few kinds of bond are examined in naming a mode's motion, so it may also stretch others.", "The lines are at their harmonic, transverse frequencies. Stability away from Γ wasn't calculated. Intensities are areas, averaged over directions and for a mole of the formula as it's written. A relative one has the largest as 100, and is null where symmetry forbids the line. Brackets give the direction of the field that is absorbed. Only the main shares of the kinetic energy are given.", "The remaining notes are on the crystal's structure and ground state.", "r²SCAN can choose the wrong magnetic order, or give one to a crystal that really has none."], "caution": "The crystal's structure or ground state is in some doubt; see the notes after the results.", "values": {"infrared_active_lines": 8, "strongest_line_cm-1": 544, "its_intensity_km_per_mol": 937, "total_intensity_km_per_mol": 2485, "highest_polar_longitudinal_frequency_cm-1": 650, "lines": [{"frequency_cm-1": 162, "symmetry": "Eg", "relative_intensity": null, "raman_active": true, "kinetic_energy": "F 100%"}, {"frequency_cm-1": 187, "symmetry": "Eu (⊥ c)", "relative_intensity": 8, "raman_active": false, "kinetic_energy": "F 92%"}, {"frequency_cm-1": 217, "symmetry": "Au (∥ c)", "relative_intensity": 24, "raman_active": false, "kinetic_energy": "F 61%, Ga 39%"}, {"frequency_cm-1": 236, "symmetry": "Eu (⊥ c)", "relative_intensity": 24, "raman_active": false, "kinetic_energy": "Ga 38%, F 35%, Cu 27%"}, {"frequency_cm-1": 251, "symmetry": "Au (∥ c)", "relative_intensity": 5, "raman_active": false, "kinetic_energy": "F 70%, Cu 29%"}, {"frequency_cm-1": 255, "symmetry": "Ag", "relative_intensity": null, "raman_active": true, "kinetic_energy": "F 100%"}, {"frequency_cm-1": 296, "symmetry": "Ag", "relative_intensity": null, "raman_active": true, "kinetic_energy": "F 100%"}, {"frequency_cm-1": 329, "symmetry": "Eg", "relative_intensity": null, "raman_active": true, "kinetic_energy": "F 100%"}, {"frequency_cm-1": 379, "symmetry": "Eu (⊥ c)", "relative_intensity": 33, "raman_active": false, "kinetic_energy": "F 40%, Cu 37%, Ga 23%"}, {"frequency_cm-1": 382, "symmetry": "Au (∥ c)", "relative_intensity": 1, "raman_active": false, "kinetic_energy": "F 39%, Cu 33%, Ga 27%"}, {"frequency_cm-1": 451, "symmetry": "Eg", "relative_intensity": null, "raman_active": true, "kinetic_energy": "F 100%", "motion": "stretches Cu–F and Ga–F"}, {"frequency_cm-1": 529, "symmetry": "Au (∥ c)", "relative_intensity": 69, "raman_active": false, "kinetic_energy": "F 84%", "motion": "stretches Cu–F and Ga–F"}, {"frequency_cm-1": 544, "symmetry": "Eu (⊥ c)", "relative_intensity": 100, "raman_active": false, "kinetic_energy": "F 87%", "motion": "stretches Cu–F and Ga–F"}, {"frequency_cm-1": 621, "symmetry": "Ag", "relative_intensity": null, "raman_active": true, "kinetic_energy": "F 100%", "motion": "stretches Ga–F and Cu–F"}]}, "structure": {"cell": {"a": 4.853, "c": 13.079}, "sites": [["Cu", "3a", 0, 0, 0], ["Ga", "3b", 0, 0, 0.5], ["F", "18f", 0.0009, 0.3669, 0.7501]], "relaxed_in": "r²SCAN", "starting_structure": "a calculated one, made by putting other elements into a structure from the Materials Project or the Crystallography Open Database and relaxing it with the learned potential PET-OMat"}, "ground_state": {"method": "r²SCAN", "program": "dft", "energy_above_hull_meV_per_atom": 21, "magnetic_order": "antiferromagnetic"}, "notes_on_the_results": {"notes": ["The Born charges, as means over directions and each element's atoms, are 2.68 for Cu, 3.82 for Ga and −1.08 for F. A line's dipole needn't follow from the mean Born charges, since their principal values run from −2.04 to −0.58 for F.", "The remaining notes are on the crystal's structure and ground state.", "Without a U, the gap in r²SCAN of a compound with moments on an open d shell can be several times too narrow."]}, "run_times": {"this_property": ["r²SCAN finite-difference Γ-point phonons with their ground state (16 atoms, 98 k-points, spin-polarised): 77 s on 16 vCPUs (AMD EPYC).", "r²SCAN single point with Berry-phase polarisation, 9 runs (16 atoms, 6×6×6 k-mesh, spin-polarised): 11 to 37 s each on 16 vCPUs (AMD EPYC), summing to 4.3 min.", "HSE06 single point (16 atoms, 32 k-points, spin-polarised): 18 s on 16 vCPUs (AMD EPYC).", "HSE06 DFPT permittivity and Born charges with their ground state (16 atoms, 32 k-points, further k-points of its own for the field's response, spin-polarised): 91 s on 32 vCPUs (Intel Xeon).", "Together these used 2.4 vCPU-hours."]}}